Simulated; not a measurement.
{"step": "Si–H + H in a bond of the channel → bare Si + H₂, in a cell of charge −1", "site": "a dangling bond on Si, backed by three Si", "place": "0.8 Å into the Si from interface 2, Si(001) under SiO₂", "stack": "SiO₂ on Si(001) (model 3)", "series": ["H that takes the H off one passivated site (at H110, a dangling bond on Si, backed by three Si) in a stack of SiO₂ on Si(001) (model 3), by that H", "the step X–H + H in a bond of the channel → bare X + H₂, in a cell of charge −1 (X is the site's own atom), at the dangling bonds in a stack of SiO₂ on Si(001) (model 3)", "X–H + H in a bond of the channel → bare X + H₂, in a cell of charge −1 (X is the site's own atom), at the dangling bond that H110 leaves in a stack of SiO₂ on Si(001) (model 3), and in stacks of the same bonding, by the channel's share of Ge"], "model": "The clean cell has 208 atoms and is 10.9 × 10.9 Å in the plane. It repeats 18 Å of Si and 12 Å of amorphous SiO₂, with no vacuum. In the plane the Si has r²SCAN's lattice constant (a = 5.444 Å). The film is one small, fully bonded network of about 2.2 g/cm³, which stands in for the glass. The channel's atoms with one, two and three bonds to O number 2, 5 and 2 at interface 1, and 2, 5 and 0 at interface 2. The cell is one of 48 networks that were annealed by switching bonds under a model of springs, with six H atoms on chosen sorts of site. The learned potential PET-MAD relaxed the lowest, and r²SCAN chose among eight for a low energy, a clean gap, a small field in the channel and a usual density. The cell was aged until 47 anneals and pushes with PET-MAD proposed nothing that r²SCAN put 0.01 eV lower. r²SCAN then relaxed its atoms and its period. A real interface has many local structures, and this is only one. The disorder of so small a cell leaves a built-in field of about 0.5 V/nm in the film, in HSE06, which shifts its levels with depth.", "method": "Plane-wave PAW DFT in our DFT code, with waves that fade out about a cutoff of 510 eV and end at 561, the one k-point (¼, ¼, ¼) and 0.01 eV of Gaussian smearing. A model of springs sketched routes for this step, with its possible partners and the sides from which they meet. A learned potential followed those, and proposed 4 routes. The meta-GGA r²SCAN took a single point at each one's top, and relaxed the ends of the lowest 3, with all atoms free in a fixed lattice. It ran a climbing-image nudged elastic band of five inner images on 2 of them, and the one with about the lowest top is given, with a preference for the named bonds and for low ends. The screened hybrid HSE06 then relaxed that route's ends and band again. The values in the double range-separated hybrid HISS are single points on HSE06's structures. A charge's periodic images are removed by this study's own solution of Komsa and Pasquarello's model for layered dielectrics. A band edge is the bulk's in the same functional, lined up by the potential in its layer. Every functional's start, top and end were solved with a search for lower electronic states. This is one step at one site of one model, and another mechanism can be lower. The energies have no vibrations, tunnelling or temperature.", "known_errors": "Against 10 measured activation energies of H₂'s reaction with dangling bonds and of the H's loss, with zero-point terms, HSE06 was 0.35 eV off on average (16% of their size). That missed our marks, but beat predicting no change between like cases. The others' mean misses were: HISS 0.36 eV (17%), r²SCAN 0.39 eV (18%). At the Si and Ge of a channel, its barriers counted from H₂ in the gas were on average 0.33 eV too low (21%), and its energies to free an H atom 0.48 eV too high (18%). Some of the measured barriers count from H₂ dissolved in the oxide, which could move that first error by 0.1 eV (6%) either way. Those are all in Si, SiGe, SiC or SiO₂, and no other material's, passivant's or step's energy was checked. This stack's HSE06 barrier for holes from Si into amorphous SiO₂, as a mean over its interfaces, is 0.69 eV (15%) under the median of 4 laboratories' measurements. This stack's HSE06 barrier for electrons from the valence edge of Si into amorphous SiO₂, as a mean over its interfaces, is 0.55 eV (13%) under the median of 2 laboratories' measurements. In 162 cases drawn at random, a wider search from another seed found a top over 0.1 eV lower in r²SCAN for 11, by up to 1.05 eV (65% of its barrier). In 124 cases, VASP's r²SCAN barrier on the same structures differed by 0.01 eV on average (0.9%). A site alone was relaxed once from the clean stack's structure, with no search for lower forms. ", "notes": ["In HSE06 and r²SCAN H210 starts on Si4 alone, and not midway in a bond.", "In r²SCAN another route's start, with the reactants placed otherwise, lies 0.06 eV under this one's, so the barrier from there is that much higher.", "In r²SCAN another route's end, with the products placed otherwise, lies 0.43 eV under this one's, so the barrier from there is that much higher."], "conventions": "The reaction energy is the end's less the start's. Each is this route's own local minimum, with the reactants or the products side by side, and their lowest form can lie well under it. Atoms keep their numbers in the clean stack, but for added ones and the site's own H, which follow those, and z runs across the layers. Each near atom is given in one periodic image, so a bond may cross the cell's edge. An IAO charge is an atom's charge in our DFT code's intrinsic atomic orbitals. This thin cell's gap is wider than the bulk's, so it can hold a carrier on atoms that it would leave in a thick layer.", "bonds_in_HSE06": {"broken": ["Si4–H210", "Si7–H209"], "formed": ["H209–H210"]}, "barrier_eV": {"HSE06": 0.88, "HISS": 1.08, "r²SCAN": 0.81}, "reverse_barrier_eV": {"HSE06": 0.49, "HISS": 0.62, "r²SCAN": 0.43}, "reaction_energy_eV": {"HSE06": 0.39, "HISS": 0.46, "r²SCAN": 0.38}, "eV over the neutral dangling bond alone, H₂ in the gas and an electron at the conduction edge of Si": {"start": {"HSE06": 0.15, "HISS": 0.11, "r²SCAN": 0.2}, "top": {"HSE06": 1.03, "HISS": 1.19, "r²SCAN": 1.01}, "end": {"HSE06": 0.53, "HISS": 0.57, "r²SCAN": 0.58}}, "agreement_of_the_functionals": {"spread_of_the_barrier": "0.27 eV, or 31% of HSE06's barrier", "all_give_the_reaction_energy_one_sign": true}, "paths": {"HSE06": {"distance_along_it_angstrom": [0.0, 0.78, 0.92, 1.44, 1.9, 2.69, 3.03], "uncorrected_energy_eV": [0.0, 0.25, 0.37, 0.89, 0.59, 0.4, 0.4], "lengths_angstrom": {"Si4–H210": [1.5, 1.51, 1.51, 1.77, 2.14, 2.49, 2.41], "Si7–H209": [1.48, 1.5, 1.51, 1.76, 2.1, 2.34, 2.39], "Si15–H210": [2.72, 2.65, 2.63, 2.58, 2.71, 3.11, 3.07], "H209–H210": [2.55, 1.77, 1.63, 1.01, 0.77, 0.75, 0.75]}}, "r²SCAN": {"distance_along_it_angstrom": [0.0, 0.44, 0.97, 1.46, 1.89, 2.65, 2.85], "uncorrected_energy_eV": [0.0, 0.07, 0.4, 0.81, 0.59, 0.4, 0.39], "lengths_angstrom": {"Si4–H210": [1.5, 1.5, 1.52, 1.77, 2.12, 2.46, 2.47], "Si7–H209": [1.48, 1.49, 1.52, 1.77, 2.07, 2.35, 2.39], "Si15–H210": [2.72, 2.69, 2.63, 2.58, 2.7, 3.09, 3.12], "H209–H210": [2.54, 2.14, 1.58, 1.0, 0.78, 0.75, 0.75]}}}, "hydrogen's_vibrations_in_r²SCAN": {"moving_atoms_with_all_others_held": ["H209", "H210"], "harmonic_modes_per_cm": {"start": [570, 657, 901, 917, 2096, 2190], "top": ["564i", 613, 936, 1084, 1206, 1382], "end": [208, 444, 478, 660, 752, 4222]}, "zero_point_energy_to_add_eV": {"barrier": {"H": -0.131, "D": -0.093}, "reverse_barrier": {"H": -0.096, "D": -0.068}, "reaction_energy": {"H": -0.035, "D": -0.025}}}, "rates": {"about": "Estimates as (kT/h) exp(−barrier/kT), with any zero-point term above, and with no entropy or tunnelling. They are for atoms that already lie as at that end, so the supply of a reactant isn't in them. A barrier under 0.15 eV has none, nor has a path with no top between its ends, or an end that is held or that lies over a dip. The isotope ratio is from the harmonic partition functions of the modes above. An error of 0.1 eV is a factor of 18 at 125 °C, and of 6 at 400 °C.", "forward at 125 °C": {"log10_per_second": {"HSE06": 3.4, "HISS": 0.9, "r²SCAN": 4.3}, "spread_in_decades": 3.4, "rate_over_that_with_D_for_every_moving_H": 3.4}, "forward at 400 °C": {"log10_per_second": {"HSE06": 7.5, "HISS": 6.0, "r²SCAN": 8.1}, "spread_in_decades": 2.1, "rate_over_that_with_D_for_every_moving_H": 2.1}, "reverse at 125 °C": {"log10_per_second": {"HSE06": 7.9, "HISS": 6.3, "r²SCAN": 8.7}, "spread_in_decades": 2.4, "rate_over_that_with_D_for_every_moving_H": 3.7}, "reverse at 400 °C": {"log10_per_second": {"HSE06": 10.2, "HISS": 9.2, "r²SCAN": 10.6}, "spread_in_decades": 1.4, "rate_over_that_with_D_for_every_moving_H": 2.6}}, "electrons_in_HSE06": {"gap of Si, eV": 1.13, "start": {"iao_charges": {"H209": -0.07, "H210": -0.21, "Si7": 0.08, "Si4": 1.02, "Si15": -0.1}, "localised orbitals over the valence edge of Si": [{"eV": 0.52, "spin": "both", "filling": 1.0, "largest_shares": {"Si10": 0.19, "Si15": 0.12, "Si4": 0.08, "Si1": 0.05}}]}, "top": {"iao_charges": {"H209": 0.02, "H210": -0.15, "Si7": -0.15, "Si4": 1.01, "Si15": -0.1}, "localised orbitals over the valence edge of Si": [{"eV": 0.5, "spin": "both", "filling": 1.0, "largest_shares": {"Si7": 0.17, "Si15": 0.13, "H210": 0.09, "Si10": 0.06}}]}, "end": {"iao_charges": {"H209": 0.0, "H210": -0.01, "Si7": -0.3, "Si4": 1.04, "Si15": -0.07}, "localised orbitals over the valence edge of Si": [{"eV": 0.71, "spin": "both", "filling": 1.0, "largest_shares": {"Si7": 0.4, "Si8": 0.07}}]}}, "ends_in_HSE06": {"start": [{"atom": "H209", "bonds_angstrom": {"Si7": 1.481}}, {"atom": "H210", "bonds_angstrom": {"Si4": 1.498}}, {"atom": "Si7", "bonds_angstrom": {"H209": 1.481, "Si15": 2.362, "Si16": 2.366, "Si8": 2.408}, "bond_angles_degrees": [103.5, 107.3, 108.8, 110.7, 111.3, 114.6]}, {"atom": "Si4", "bonds_angstrom": {"H210": 1.498, "O205": 1.681, "O161": 1.681, "Si15": 2.399, "Si10": 2.613}}, {"atom": "Si15", "bonds_angstrom": {"Si23": 2.339, "Si7": 2.362, "Si20": 2.379, "Si4": 2.399}, "bond_angles_degrees": [95.1, 103.0, 106.0, 108.6, 119.0, 126.4]}], "end": [{"atom": "H209", "bonds_angstrom": {"H210": 0.748}}, {"atom": "H210", "bonds_angstrom": {"H209": 0.748}}, {"atom": "Si7", "bonds_angstrom": {"Si16": 2.373, "Si15": 2.382, "Si8": 2.394}, "bond_angles_degrees": [102.2, 102.7, 104.3]}, {"atom": "Si4", "bonds_angstrom": {"O161": 1.649, "O205": 1.664, "Si10": 2.364, "Si15": 2.395}, "bond_angles_degrees": [104.5, 105.7, 109.6, 110.2, 112.0, 114.4]}, {"atom": "Si15", "bonds_angstrom": {"Si23": 2.339, "Si7": 2.382, "Si20": 2.385, "Si4": 2.395}, "bond_angles_degrees": [97.9, 100.7, 107.4, 113.4, 114.9, 122.9]}]}, "near_atoms_in_HSE06_angstrom": {"start": {"H210": [-0.33, 0.01, -0.16], "H209": [2.04, -0.91, -0.14], "Si4": [-1.03, 0.99, 0.73], "O161": [-0.71, 2.31, -0.27], "O205": [-2.53, 0.23, 0.61], "O167": [-0.24, -1.36, -2.13], "Si15": [0.46, 0.21, 2.43], "Si7": [2.34, -0.67, 1.29], "O175": [0.07, -2.82, 0.11], "Si128": [0.34, -2.73, -1.49], "O170": [1.19, 1.99, -2.15], "Si120": [0.46, 3.01, -1.11], "Si130": [-1.14, -0.53, -3.19], "O151": [-2.44, 0.19, -2.55], "Si3": [-3.55, -0.94, 1.08], "O186": [1.92, -2.86, -1.74], "O143": [-0.26, 0.65, -3.89], "Si20": [-0.9, -1.26, 3.71], "Si10": [-2.19, 2.71, 2.32], "Si8": [4.01, 1.05, 1.23], "O185": [4.27, 1.54, -0.34], "Si23": [1.71, 1.53, 3.9], "Si16": [3.21, -2.54, 2.45], "Si116": [3.28, -3.03, -2.58], "O146": [4.5, -2.2, -1.89], "Si19": [-3.64, 1.54, 3.78], "Si24": [4.56, -1.25, 3.87]}, "top, those over 0.1 Å from the start": {"H210": [0.0, 0.0, 0.0], "H209": [0.94, -0.37, 0.03], "Si4": [-1.05, 1.09, 0.92], "O161": [-0.68, 2.21, -0.26], "O205": [-2.38, 0.15, 0.58], "Si15": [0.52, 0.17, 2.52], "Si7": [2.25, -0.68, 1.17]}, "end, those over 0.1 Å from the start": {"H210": [-0.27, -0.16, -0.56], "H209": [0.43, -0.21, -0.32], "Si4": [-1.17, 1.28, 1.15], "O161": [-0.62, 2.14, -0.14], "O205": [-2.34, 0.2, 0.65], "O167": [-0.31, -1.55, -2.29], "Si15": [0.53, 0.13, 2.38], "Si7": [2.32, -0.72, 1.06], "Si128": [0.37, -2.82, -1.55], "Si120": [0.47, 2.91, -1.04], "Si130": [-1.15, -0.59, -3.27], "Si10": [-2.31, 2.87, 2.48]}}, "other_routes_in_r²SCAN": ["Its top lies 0.14 eV over the given one's."], "in_a_second_code_eV": {"about": "r²SCAN single points on the same structures, over the start and uncorrected.", "VASP 6.6.1": {"top": 0.81, "end": 0.4}, "our DFT code": {"top": 0.81, "end": 0.39}}, "run_times": ["r²SCAN relaxation in our DFT code (208 atoms): 37 s on 16 vCPUs (AMD EPYC).", "r²SCAN single point with a search for lower states in our DFT code, 5 runs (207 to 209 atoms): 67 to 187 s each on 16 vCPUs (AMD EPYC, Intel Xeon, Intel Xeon 6975P-C).", "searches for saddles and their ends with a learned potential, and not DFT (209 atoms): 123 s on one shared H100.", "r²SCAN single point in our DFT code, 4 runs (209 atoms): 37 to 52 s each on 16 vCPUs (Intel Xeon, Intel Xeon 6975P-C).", "r²SCAN relaxation of a reaction's end in our DFT code, 7 runs (207 to 209 atoms): 63 to 545 s each on 16 vCPUs (AMD EPYC, Intel Xeon, Intel Xeon Platinum 8488C).", "r²SCAN elastic band in our DFT code, 2 runs (209 atoms): 998 to 1,026 s each on 16 vCPUs (AMD EPYC 9755, Intel Xeon).", "HSE06 relaxation in our DFT code (208 atoms): 17 s on one H200.", "HSE06 single point with a search for lower states in our DFT code (208 atoms): 27 s on one H200.", "HSE06 relaxation of a reaction's end in our DFT code, 2 runs (209 atoms): 569 to 609 s each on 16 vCPUs (Intel Xeon).", "HSE06 elastic band in our DFT code (209 atoms): 2,596 s on 16 vCPUs (Intel Xeon).", "HSE06 single point with a search for lower states in our DFT code, 3 runs (209 atoms): 889 to 2,164 s each on 16 vCPUs (AMD EPYC, Intel Xeon).", "HSE06 relaxation of a reaction's end in our DFT code (207 atoms): 22 s on one H100.", "HSE06 single point with a search for lower states in our DFT code (207 atoms): 27 s on one H100.", "HISS single point with a search for lower states in our DFT code, 3 runs (209 atoms): 792 to 1,560 s each on 16 vCPUs (AMD EPYC, Intel Xeon).", "HISS single point with a search for lower states in our DFT code, 2 runs (207 to 208 atoms): 48 to 50 s each on one H200.", "r²SCAN displacements of hydrogen in our DFT code, 3 runs (209 atoms): 209 to 306 s each on 16 vCPUs (AMD EPYC, Intel Xeon)."]}